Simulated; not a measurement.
{"material": "amorphous Al₀.₅B₀.₅O₀.₉₁N₀.₃₉ on 4H-SiC", "family": "amorphous insulators on GaN and silicon carbide", "design": {"channel": "4H-SiC", "host": "B", "guest": "Al", "share": 0.5, "nitrogen": 0.3}, "what": "one periodic stack of amorphous Al₀.₅B₀.₅O₀.₉₁N₀.₃₉ and 4H-SiC(0001), with two interfaces", "formula": "Al27B27C120H24N24O57Si120", "method": "Quenched from the melt with the learned potential PET-MAD, and partly relaxed in r²SCAN with the channel's inner planes held. The barriers use this stack's line-up, HSE06 edges for the channel, and dielectric-dependent PBE0 edges for the vibrating glass. The channel is two mirrored halves, whose backs are capped with hydrogen and face each other across a gap.", "check_against_measurements": {"summary": "Barriers for holes were compared with 18 photoemission values from three groups, mostly of simple oxides on GaN. A change of insulator within one group's values was 0.63 eV off, against 1.03 eV for predicting no change, but among the metal oxides alone it was hardly better than predicting no change. Barriers for electrons failed the same check (1.6 eV off, no better than no change), and oxynitrides, the interface's own dipole and the other properties are unchecked.", "properties": {"barrier for holes": {"bar": "missed, with an error in a change of 0.63 eV, where 0.5 was allowed and predicting no change gives 1.03", "least_change_taken_as_resolved": "0.65 eV"}}, "failed": {"barrier for electrons": "an error in a change of 1.63 eV, against a bar of 0.50 and 1.60 for predicting no change"}}, "known_limit": "Against 12 measured cases on GaN and SiC, ten of this method's conduction edges were within about 0.8 eV, as often high as low. MgO's was about 3 eV too low, and that of an oxide of Al and Ti 1.5 eV too high. So a change in the barrier for electrons between insulators was no better than predicting none.", "caveats": ["By our own rule, a cell is partly crystallised if its cations' strongest Bragg peak is over half a perfect crystal's. Glassy ones have 0.15 to 0.4 of it, and some lie between.", "The hybrid's gaps of these glasses can miss those of real films by about 2 eV either way. Silica's is 9.9 eV against a measured 8.9 (Afanas'ev and Stesmans, 2000), and MgO's barriers on GaN are 2.3 eV for holes and 0.1 for electrons, against a measured 1.2 and 2.8 (Supardan and colleagues, 2019)."], "against_photoemission": "This very pair wasn't compared. In the check's Al₂O₃ on 4H-SiC, the insulator's conduction edge over the channel's valence edge is 0.82 eV below one group's measured value, and the barrier for holes is 0.71 eV above one group's measured value. In the check's Al₂Hf₂O₇ on 4H-SiC, the insulator's conduction edge over the channel's valence edge is 0.24 eV below one group's measured value, and the barrier for holes is 1.01 eV above one group's measured value. Nitrogen moves the valence edge, and this design may miss by another amount.", "quench_ps": 13.8, "partly_crystallised": false, "strongest_bragg_peak_of_the_cations": 0.183, "barriers_ev": {"electrons": 1.823, "holes": 1.825}, "r2scan_gap_at_one_k_point_ev": 2.329, "largest_force_left_ev_angstrom": 0.055, "structure_from_learned_potential": {"lattice_angstrom": [[9.228, 5.328, 0.0], [-9.228, 5.328, 0.0], [0.0, 0.0, 44.452]], "sites_fractional": [["Si", 0.0049, 0.5061, 0.617], ["Si", 0.1757, 0.8479, 0.617], ["Si", 0.9956, 0.9952, 0.6164], ["Si", 0.1652, 0.3342, 0.6162], ["Si", 0.3355, 0.669, 0.6162], ["Si", 0.3365, 0.1687, 0.6149], ["Si", 0.4922, 0.5031, 0.6176], ["Si", 0.6662, 0.8343, 0.614], ["Si", 0.5179, 0.0043, 0.6178], ["Si", 0.6596, 0.3338, 0.6165], ["Si", 0.8374, 0.6728, 0.6158], ["Si", 0.837, 0.1743, 0.6158], ["C", 0.1705, 0.6756, 0.6038], ["C", 0.3457, 0.006, 0.6028], ["C", 0.1649, 0.1653, 0.6035], ["C", 0.329, 0.5009, 0.6016], ["C", 0.5002, 0.8341, 0.6015], ["C", 0.4978, 0.3393, 0.6021], ["C", 0.6653, 0.6661, 0.6027], ["C", 0.8337, 0.0033, 0.6022], ["C", 0.6702, 0.1735, 0.6019], ["C", 0.8325, 0.5011, 0.6043], ["C", 0.0047, 0.8365, 0.6013], ["C", 0.0034, 0.3381, 0.6018], ["Si", 0.1674, 0.6686, 0.5604], ["Si", 0.3362, 0.0008, 0.5601], ["Si", 0.166, 0.1662, 0.5601], ["Si", 0.3323, 0.4999, 0.5596], ["Si", 0.4995, 0.8337, 0.5595], ["Si", 0.4996, 0.3347, 0.5597], ["Si", 0.6659, 0.6659, 0.5599], ["Si", 0.8336, 0.0007, 0.5597], ["Si", 0.6667, 0.1677, 0.5598], ["Si", 0.833, 0.4997, 0.5605], ["Si", 0.0011, 0.8339, 0.5595], ["Si", 0.0008, 0.3342, 0.5597], ["C", 0.1667, 0.5, 0.5458], ["C", 0.3333, 0.8333, 0.5458], ["C", 0.1667, 1.0, 0.5458], ["C", 0.3333, 0.3333, 0.5458], ["C", 0.5, 0.6667, 0.5458], ["C", 0.5, 0.1667, 0.5458], ["C", 0.6667, 0.5, 0.5458], ["C", 0.8333, 0.8333, 0.5458], ["C", 0.6667, 1.0, 0.5458], ["C", 0.8333, 0.3333, 0.5458], ["C", 0.0, 0.6667, 0.5458], ["C", 0.0, 0.1667, 0.5458], ["Si", 0.1667, 0.5, 0.5032], ["Si", 0.3333, 0.8333, 0.5032], ["Si", 0.1667, 1.0, 0.5032], ["Si", 0.3333, 0.3333, 0.5032], ["Si", 0.5, 0.6667, 0.5032], ["Si", 0.5, 0.1667, 0.5032], ["Si", 0.6667, 0.5, 0.5032], ["Si", 0.8333, 0.8333, 0.5032], ["Si", 0.6667, 1.0, 0.5032], ["Si", 0.8333, 0.3333, 0.5032], ["Si", 0.0, 0.6667, 0.5032], ["Si", 0.0, 0.1667, 0.5032], ["C", 0.1667, 0.6667, 0.489], ["C", 0.3333, 0.0, 0.489], ["C", 0.1667, 0.1667, 0.489], ["C", 0.3333, 0.5, 0.489], ["C", 0.5, 0.8333, 0.489], ["C", 0.5, 0.3333, 0.489], ["C", 0.6667, 0.6667, 0.489], ["C", 0.8333, 0.0, 0.489], ["C", 0.6667, 0.1667, 0.489], ["C", 0.8333, 0.5, 0.489], ["C", 0.0, 0.8333, 0.489], ["C", 0.0, 0.3333, 0.489], ["Si", 0.1667, 0.6667, 0.4466], ["Si", 0.3333, 0.0, 0.4466], ["Si", 0.1667, 0.1667, 0.4466], ["Si", 0.3333, 0.5, 0.4466], ["Si", 0.5, 0.8333, 0.4466], ["Si", 0.5, 0.3333, 0.4466], ["Si", 0.6667, 0.6667, 0.4466], ["Si", 0.8333, 0.0, 0.4466], ["Si", 0.6667, 0.1667, 0.4466], ["Si", 0.8333, 0.5, 0.4466], ["Si", 0.0, 0.8333, 0.4466], ["Si", 0.0, 0.3333, 0.4466], ["C", 1.0, 0.5, 0.4325], ["C", 0.1667, 0.8333, 0.4325], ["C", 0.0, 0.0, 0.4325], ["C", 0.1667, 0.3333, 0.4325], ["C", 0.3333, 0.6667, 0.4325], ["C", 0.3333, 0.1667, 0.4325], ["C", 0.5, 0.5, 0.4325], ["C", 0.6667, 0.8333, 0.4325], ["C", 0.5, 1.0, 0.4325], ["C", 0.6667, 0.3333, 0.4325], ["C", 0.8333, 0.6667, 0.4325], ["C", 0.8333, 0.1667, 0.4325], ["Si", 1.0, 0.5, 0.3899], ["Si", 0.1667, 0.8333, 0.3899], ["Si", 0.0, 0.0, 0.3899], ["Si", 0.1667, 0.3333, 0.3899], ["Si", 0.3333, 0.6667, 0.3899], ["Si", 0.3333, 0.1667, 0.3899], ["Si", 0.5, 0.5, 0.3899], ["Si", 0.6667, 0.8333, 0.3899], ["Si", 0.5, 1.0, 0.3899], ["Si", 0.6667, 0.3333, 0.3899], ["Si", 0.8333, 0.6667, 0.3899], ["Si", 0.8333, 0.1667, 0.3899], ["C", 0.1667, 0.6667, 0.3757], ["C", 0.3333, 0.0, 0.3757], ["C", 0.1667, 0.1667, 0.3757], ["C", 0.3333, 0.5, 0.3757], ["C", 0.5, 0.8333, 0.3757], ["C", 0.5, 0.3333, 0.3757], ["C", 0.6667, 0.6667, 0.3757], ["C", 0.8333, 0.0, 0.3757], ["C", 0.6667, 0.1667, 0.3757], ["C", 0.8333, 0.5, 0.3757], ["C", 0.0, 0.8333, 0.3757], ["C", 0.0, 0.3333, 0.3757], ["H", 0.1667, 0.6667, 0.3517], ["H", 0.3333, 0.0, 0.3517], ["H", 0.1667, 0.1667, 0.3517], ["H", 0.3333, 0.5, 0.3517], ["H", 0.5, 0.8333, 0.3517], ["H", 0.5, 0.3333, 0.3517], ["H", 0.6667, 0.6667, 0.3517], ["H", 0.8333, 0.0, 0.3517], ["H", 0.6667, 0.1667, 0.3517], ["H", 0.8333, 0.5, 0.3517], ["H", 0.0, 0.8333, 0.3517], ["H", 0.0, 0.3333, 0.3517], ["Si", 0.0033, 0.5067, 0.0001], ["Si", 0.1693, 0.8391, 0.0016], ["Si", 0.9986, 0.0057, 0.9971], ["Si", 0.1587, 0.3304, 0.9981], ["Si", 0.3366, 0.6747, 0.0017], ["Si", 0.3291, 0.1613, 0.0025], ["Si", 0.4942, 0.4984, 0.9994], ["Si", 0.6606, 0.8343, 0.0008], ["Si", 0.5014, 0.9983, 0.0022], ["Si", 0.661, 0.3319, 0.0002], ["Si", 0.8289, 0.669, 0.9967], ["Si", 0.8303, 0.174, 0.9985], ["C", 0.1673, 0.6715, 0.0145], ["C", 0.3345, 0.9994, 0.0161], ["C", 0.1641, 0.168, 0.0137], ["C", 0.328, 0.5006, 0.0124], ["C", 0.4993, 0.8339, 0.0171], ["C", 0.4951, 0.3327, 0.0146], ["C", 0.6643, 0.6667, 0.0129], ["C", 0.8316, 0.0039, 0.0122], ["C", 0.6648, 0.1683, 0.0146], ["C", 0.8325, 0.5034, 0.012], ["C", 0.9975, 0.8357, 0.0117], ["C", 0.9979, 0.337, 0.0138], ["Si", 0.1668, 0.6675, 0.0571], ["Si", 0.3337, 0.9997, 0.0578], ["Si", 0.1657, 0.1671, 0.0564], ["Si", 0.3322, 0.4996, 0.0561], ["Si", 0.5, 0.8333, 0.0581], ["Si", 0.4991, 0.3333, 0.0569], ["Si", 0.6667, 0.6665, 0.0561], ["Si", 0.8334, 0.0012, 0.0557], ["Si", 0.6668, 0.167, 0.0568], ["Si", 0.8333, 0.501, 0.0559], ["Si", 0.9988, 0.8337, 0.0558], ["Si", 0.9996, 0.3337, 0.0564], ["C", 0.1667, 0.5, 0.0707], ["C", 0.3333, 0.8333, 0.0707], ["C", 0.1667, 1.0, 0.0707], ["C", 0.3333, 0.3333, 0.0707], ["C", 0.5, 0.6667, 0.0707], ["C", 0.5, 0.1667, 0.0707], ["C", 0.6667, 0.5, 0.0707], ["C", 0.8333, 0.8333, 0.0707], ["C", 0.6667, 1.0, 0.0707], ["C", 0.8333, 0.3333, 0.0707], ["C", 0.0, 0.6667, 0.0707], ["C", 0.0, 0.1667, 0.0707], ["Si", 0.1667, 0.5, 0.1133], ["Si", 0.3333, 0.8333, 0.1133], ["Si", 0.1667, 1.0, 0.1133], ["Si", 0.3333, 0.3333, 0.1133], ["Si", 0.5, 0.6667, 0.1133], ["Si", 0.5, 0.1667, 0.1133], ["Si", 0.6667, 0.5, 0.1133], ["Si", 0.8333, 0.8333, 0.1133], ["Si", 0.6667, 1.0, 0.1133], ["Si", 0.8333, 0.3333, 0.1133], ["Si", 0.0, 0.6667, 0.1133], ["Si", 0.0, 0.1667, 0.1133], ["C", 0.1667, 0.6667, 0.1275], ["C", 0.3333, 0.0, 0.1275], ["C", 0.1667, 0.1667, 0.1275], ["C", 0.3333, 0.5, 0.1275], ["C", 0.5, 0.8333, 0.1275], ["C", 0.5, 0.3333, 0.1275], ["C", 0.6667, 0.6667, 0.1275], ["C", 0.8333, 0.0, 0.1275], ["C", 0.6667, 0.1667, 0.1275], ["C", 0.8333, 0.5, 0.1275], ["C", 0.0, 0.8333, 0.1275], ["C", 0.0, 0.3333, 0.1275], ["Si", 0.1667, 0.6667, 0.1699], ["Si", 0.3333, 0.0, 0.1699], ["Si", 0.1667, 0.1667, 0.1699], ["Si", 0.3333, 0.5, 0.1699], ["Si", 0.5, 0.8333, 0.1699], ["Si", 0.5, 0.3333, 0.1699], ["Si", 0.6667, 0.6667, 0.1699], ["Si", 0.8333, 0.0, 0.1699], ["Si", 0.6667, 0.1667, 0.1699], ["Si", 0.8333, 0.5, 0.1699], ["Si", 0.0, 0.8333, 0.1699], ["Si", 0.0, 0.3333, 0.1699], ["C", 1.0, 0.5, 0.184], ["C", 0.1667, 0.8333, 0.184], ["C", 0.0, 0.0, 0.184], ["C", 0.1667, 0.3333, 0.184], ["C", 0.3333, 0.6667, 0.184], ["C", 0.3333, 0.1667, 0.184], ["C", 0.5, 0.5, 0.184], ["C", 0.6667, 0.8333, 0.184], ["C", 0.5, 1.0, 0.184], ["C", 0.6667, 0.3333, 0.184], ["C", 0.8333, 0.6667, 0.184], ["C", 0.8333, 0.1667, 0.184], ["Si", 1.0, 0.5, 0.2266], ["Si", 0.1667, 0.8333, 0.2266], ["Si", 0.0, 0.0, 0.2266], ["Si", 0.1667, 0.3333, 0.2266], ["Si", 0.3333, 0.6667, 0.2266], ["Si", 0.3333, 0.1667, 0.2266], ["Si", 0.5, 0.5, 0.2266], ["Si", 0.6667, 0.8333, 0.2266], ["Si", 0.5, 1.0, 0.2266], ["Si", 0.6667, 0.3333, 0.2266], ["Si", 0.8333, 0.6667, 0.2266], ["Si", 0.8333, 0.1667, 0.2266], ["C", 0.1667, 0.6667, 0.2408], ["C", 0.3333, 0.0, 0.2408], ["C", 0.1667, 0.1667, 0.2408], ["C", 0.3333, 0.5, 0.2408], ["C", 0.5, 0.8333, 0.2408], ["C", 0.5, 0.3333, 0.2408], ["C", 0.6667, 0.6667, 0.2408], ["C", 0.8333, 0.0, 0.2408], ["C", 0.6667, 0.1667, 0.2408], ["C", 0.8333, 0.5, 0.2408], ["C", 0.0, 0.8333, 0.2408], ["C", 0.0, 0.3333, 0.2408], ["H", 0.1667, 0.6667, 0.2648], ["H", 0.3333, 0.0, 0.2648], ["H", 0.1667, 0.1667, 0.2648], ["H", 0.3333, 0.5, 0.2648], ["H", 0.5, 0.8333, 0.2648], ["H", 0.5, 0.3333, 0.2648], ["H", 0.6667, 0.6667, 0.2648], ["H", 0.8333, 0.0, 0.2648], ["H", 0.6667, 0.1667, 0.2648], ["H", 0.8333, 0.5, 0.2648], ["H", 0.0, 0.8333, 0.2648], ["H", 0.0, 0.3333, 0.2648], ["O", 0.0657, 0.7379, 0.8616], ["O", 0.9761, 0.965, 0.6529], ["O", 0.642, 0.3254, 0.9642], ["O", 0.6233, 0.8275, 0.965], ["B", 0.6959, 0.1168, 0.8033], ["Al", 0.6922, 0.3279, 0.9007], ["Al", 0.5408, 0.9812, 0.8932], ["Al", 0.6647, 0.6976, 0.7083], ["O", 0.1764, 0.4663, 0.8712], ["N", 0.4128, 0.8199, 0.7349], ["N", 0.1846, 0.0554, 0.758], ["Al", 0.8365, 0.9285, 0.8138], ["B", 0.0885, 0.2086, 0.7251], ["N", 0.6316, 0.8915, 0.7011], ["O", 0.8367, 0.7787, 0.8306], ["B", 0.2665, 0.5286, 0.897], ["B", 0.0405, 0.0315, 0.7606], ["Al", 0.2608, 0.5054, 0.8343], ["O", 0.8942, 0.3102, 0.8469], ["N", 0.2826, 0.0189, 0.9184], ["O", 0.0022, 0.2461, 0.9094], ["O", 0.6987, 0.1902, 0.6965], ["O", 0.1945, 0.892, 0.6533], ["B", 0.8023, 0.2862, 0.7155], ["O", 0.2471, 0.2285, 0.9153], ["B", 0.891, 0.8297, 0.667], ["O", 0.4103, 0.5551, 0.7676], ["O", 0.5072, 0.9763, 0.9657], ["N", 0.9693, 0.4462, 0.7651], ["O", 0.1914, 0.5714, 0.7336], ["Al", 0.2388, 0.8019, 0.8428], ["O", 0.8923, 0.4128, 0.9066], ["O", 0.0938, 0.6502, 0.8179], ["O", 0.4829, 0.2932, 0.7484], ["N", 0.3745, 0.9575, 0.871], ["O", 0.8134, 0.096, 0.8028], ["B", 0.492, 0.2646, 0.6692], ["N", 0.8433, 0.197, 0.6541], ["N", 0.4558, 0.5006, 0.6559], ["B", 0.2673, 0.7209, 0.7442], ["O", 0.6577, 0.83, 0.651], ["O", 0.944, 0.9587, 0.7823], ["Al", 0.5302, 0.8523, 0.8337], ["O", 0.3466, 0.707, 0.8343], ["N", 0.4637, 0.3027, 0.6978], ["O", 0.7152, 0.7847, 0.7457], ["O", 0.9316, 0.6968, 0.7665], ["B", 0.5109, 0.8513, 0.9541], ["O", 0.2483, 0.0181, 0.6998], ["N", 0.9982, 0.9949, 0.8978], ["N", 0.8421, 0.554, 0.8304], ["N", 0.3414, 0.1698, 0.6545], ["B", 0.2856, 0.9127, 0.8992], ["O", 0.6192, 0.7932, 0.8099], ["B", 0.9919, 0.6459, 0.8394], ["O", 0.3567, 0.6692, 0.6534], ["Al", 0.5218, 0.6024, 0.7985], ["O", 0.4875, 0.4847, 0.9628], ["N", 0.4689, 0.2653, 0.814], ["N", 0.4467, 0.6354, 0.7022], ["O", 0.1998, 0.7627, 0.7645], ["O", 0.1562, 0.3282, 0.655], ["Al", 0.765, 0.9632, 0.7349], ["O", 0.3155, 0.1224, 0.9662], ["B", 0.7071, 0.141, 0.6684], ["O", 0.8193, 0.6759, 0.9592], ["B", 0.0334, 0.4583, 0.7365], ["Al", 0.1963, 0.6749, 0.9416], ["Al", 0.754, 0.3568, 0.8341], ["O", 0.4851, 0.2717, 0.9125], ["Al", 0.3146, 0.1599, 0.7271], ["O", 0.1299, 0.3779, 0.8115], ["O", 0.6192, 0.3143, 0.6535], ["O", 0.232, 0.7752, 0.9089], ["Al", 0.1034, 0.1001, 0.8655], ["B", 0.3825, 0.3121, 0.8302], ["N", 0.6596, 0.144, 0.9133], ["B", 0.7869, 0.6445, 0.8201], ["B", 0.8195, 0.3392, 0.7682], ["N", 0.959, 0.3676, 0.7111], ["N", 0.9737, 0.0933, 0.7367], ["O", 0.1252, 0.3108, 0.9617], ["B", 0.2609, 0.9949, 0.9498], ["O", 0.573, 0.0258, 0.8187], ["O", 0.8407, 0.8201, 0.6946], ["N", 0.2239, 0.3126, 0.7159], ["Al", 0.0062, 0.366, 0.9401], ["Al", 0.5359, 0.2312, 0.7805], ["O", 0.0376, 0.529, 0.9628], ["N", 0.2843, 0.203, 0.8515], ["B", 0.5056, 0.9604, 0.7514], ["Al", 0.3971, 0.1125, 0.843], ["Al", 0.3144, 0.3282, 0.6759], ["O", 0.0235, 0.5058, 0.6529], ["O", 0.6319, 0.2811, 0.8632], ["Al", 0.2506, 0.9509, 0.7779], ["O", 0.6805, 0.5888, 0.7956], ["Al", 0.7598, 0.6514, 0.7582], ["Al", 0.9715, 0.233, 0.8223], ["O", 0.5137, 0.8481, 0.9221], ["O", 0.1938, 0.8548, 0.9633], ["B", 0.4897, 0.786, 0.7124], ["N", 0.6551, 0.5347, 0.7259], ["B", 0.6181, 0.9096, 0.6691], ["N", 0.7228, 0.266, 0.7945], ["N", 0.5756, 0.0105, 0.6557], ["Al", 0.0697, 0.145, 0.9304], ["O", 0.276, 0.9481, 0.817], ["O", 0.0071, 0.018, 0.9608], ["O", 0.7402, 0.2915, 0.7422], ["B", 0.2568, 0.0186, 0.6701], ["Al", 0.9815, 0.3559, 0.8823], ["B", 0.877, 0.8763, 0.9035], ["O", 0.3535, 0.7132, 0.9646], ["Al", 0.3304, 0.5059, 0.7333], ["Al", 0.575, 0.7471, 0.9001], ["O", 0.9721, 0.0817, 0.8392], ["Al", 0.0043, 0.3533, 0.6709], ["O", 0.4069, 0.4645, 0.8272], ["O", 0.1872, 0.5205, 0.922], ["B", 0.5521, 0.3906, 0.7235], ["B", 0.4219, 0.6042, 0.669], ["B", 0.3383, 0.1768, 0.9135], ["N", 0.7502, 0.7551, 0.9111], ["B", 0.7619, 0.6466, 0.9303], ["Al", 0.0258, 0.6243, 0.7814], ["O", 0.6477, 0.0123, 0.7547], ["O", 0.4105, 0.5891, 0.8936], ["O", 0.7002, 0.5083, 0.9188], ["O", 0.6032, 0.8791, 0.8705], ["O", 0.4406, 0.0358, 0.7642], ["N", 0.8338, 0.2055, 0.9602], ["Al", 0.5515, 0.3912, 0.9429], ["O", 0.8512, 0.7005, 0.6519], ["B", 0.7311, 0.1595, 0.9387]]}, "structure_after_r2scan": {"lattice_angstrom": [[9.228, 5.328, 0.0], [-9.228, 5.328, 0.0], [0.0, 0.0, 44.452]], "sites_fractional": [["Si", 0.0043, 0.5021, 0.6175], ["Si", 0.1744, 0.8425, 0.6168], ["Si", 0.9947, 0.9909, 0.6166], ["Si", 0.1648, 0.3305, 0.6164], ["Si", 0.3358, 0.6645, 0.6166], ["Si", 0.3352, 0.1633, 0.6149], ["Si", 0.492, 0.4974, 0.6174], ["Si", 0.6659, 0.8301, 0.6142], ["Si", 0.5171, 0.9994, 0.6178], ["Si", 0.6593, 0.3292, 0.6164], ["Si", 0.8367, 0.6685, 0.6157], ["Si", 0.8364, 0.1699, 0.6158], ["C", 0.1704, 0.6713, 0.6042], ["C", 0.3444, 0.0014, 0.6026], ["C", 0.1642, 0.1618, 0.6037], ["C", 0.3288, 0.4971, 0.6017], ["C", 0.4996, 0.8297, 0.6016], ["C", 0.4973, 0.3345, 0.6021], ["C", 0.6652, 0.6624, 0.6026], ["C", 0.8333, 0.9995, 0.6023], ["C", 0.6696, 0.1694, 0.6018], ["C", 0.8323, 0.4975, 0.6044], ["C", 0.004, 0.8329, 0.6013], ["C", 0.0031, 0.3348, 0.6019], ["Si", 0.1676, 0.6678, 0.5606], ["Si", 0.3362, 0.0001, 0.5601], ["Si", 0.1657, 0.1656, 0.5602], ["Si", 0.3321, 0.4994, 0.5597], ["Si", 0.4992, 0.8329, 0.5596], ["Si", 0.4995, 0.3339, 0.5598], ["Si", 0.6657, 0.6651, 0.56], ["Si", 0.8335, 0.0001, 0.5598], ["Si", 0.6666, 0.1669, 0.5598], ["Si", 0.8329, 0.4991, 0.5606], ["Si", 0.001, 0.8334, 0.5595], ["Si", 0.0008, 0.3338, 0.5598], ["C", 0.1667, 0.5, 0.5458], ["C", 0.3333, 0.8333, 0.5458], ["C", 0.1667, 1.0, 0.5458], ["C", 0.3333, 0.3333, 0.5458], ["C", 0.5, 0.6667, 0.5458], ["C", 0.5, 0.1667, 0.5458], ["C", 0.6667, 0.5, 0.5458], ["C", 0.8333, 0.8333, 0.5458], ["C", 0.6667, 1.0, 0.5458], ["C", 0.8333, 0.3333, 0.5458], ["C", 0.0, 0.6667, 0.5458], ["C", 0.0, 0.1667, 0.5458], ["Si", 0.1667, 0.5, 0.5032], ["Si", 0.3333, 0.8333, 0.5032], ["Si", 0.1667, 1.0, 0.5032], ["Si", 0.3333, 0.3333, 0.5032], ["Si", 0.5, 0.6667, 0.5032], ["Si", 0.5, 0.1667, 0.5032], ["Si", 0.6667, 0.5, 0.5032], ["Si", 0.8333, 0.8333, 0.5032], ["Si", 0.6667, 1.0, 0.5032], ["Si", 0.8333, 0.3333, 0.5032], ["Si", 0.0, 0.6667, 0.5032], ["Si", 0.0, 0.1667, 0.5032], ["C", 0.1667, 0.6667, 0.489], ["C", 0.3333, 0.0, 0.489], ["C", 0.1667, 0.1667, 0.489], ["C", 0.3333, 0.5, 0.489], ["C", 0.5, 0.8333, 0.489], ["C", 0.5, 0.3333, 0.489], ["C", 0.6667, 0.6667, 0.489], ["C", 0.8333, 0.0, 0.489], ["C", 0.6667, 0.1667, 0.489], ["C", 0.8333, 0.5, 0.489], ["C", 0.0, 0.8333, 0.489], ["C", 0.0, 0.3333, 0.489], ["Si", 0.1667, 0.6667, 0.4466], ["Si", 0.3333, 0.0, 0.4466], ["Si", 0.1667, 0.1667, 0.4466], ["Si", 0.3333, 0.5, 0.4466], ["Si", 0.5, 0.8333, 0.4466], ["Si", 0.5, 0.3333, 0.4466], ["Si", 0.6667, 0.6667, 0.4466], ["Si", 0.8333, 0.0, 0.4466], ["Si", 0.6667, 0.1667, 0.4466], ["Si", 0.8333, 0.5, 0.4466], ["Si", 0.0, 0.8333, 0.4466], ["Si", 0.0, 0.3333, 0.4466], ["C", 1.0, 0.5, 0.4325], ["C", 0.1667, 0.8333, 0.4325], ["C", 0.0, 0.0, 0.4325], ["C", 0.1667, 0.3333, 0.4325], ["C", 0.3333, 0.6667, 0.4325], ["C", 0.3333, 0.1667, 0.4325], ["C", 0.5, 0.5, 0.4325], ["C", 0.6667, 0.8333, 0.4325], ["C", 0.5, 1.0, 0.4325], ["C", 0.6667, 0.3333, 0.4325], ["C", 0.8333, 0.6667, 0.4325], ["C", 0.8333, 0.1667, 0.4325], ["Si", 1.0, 0.5, 0.3899], ["Si", 0.1667, 0.8333, 0.3899], ["Si", 0.0, 0.0, 0.3899], ["Si", 0.1667, 0.3333, 0.3899], ["Si", 0.3333, 0.6667, 0.3899], ["Si", 0.3333, 0.1667, 0.3899], ["Si", 0.5, 0.5, 0.3899], ["Si", 0.6667, 0.8333, 0.3899], ["Si", 0.5, 1.0, 0.3899], ["Si", 0.6667, 0.3333, 0.3899], ["Si", 0.8333, 0.6667, 0.3899], ["Si", 0.8333, 0.1667, 0.3899], ["C", 0.1667, 0.6667, 0.3757], ["C", 0.3333, 0.0, 0.3757], ["C", 0.1667, 0.1667, 0.3757], ["C", 0.3333, 0.5, 0.3757], ["C", 0.5, 0.8333, 0.3757], ["C", 0.5, 0.3333, 0.3757], ["C", 0.6667, 0.6667, 0.3757], ["C", 0.8333, 0.0, 0.3757], ["C", 0.6667, 0.1667, 0.3757], ["C", 0.8333, 0.5, 0.3757], ["C", 0.0, 0.8333, 0.3757], ["C", 0.0, 0.3333, 0.3757], ["H", 0.1667, 0.6667, 0.3517], ["H", 0.3333, 0.0, 0.3517], ["H", 0.1667, 0.1667, 0.3517], ["H", 0.3333, 0.5, 0.3517], ["H", 0.5, 0.8333, 0.3517], ["H", 0.5, 0.3333, 0.3517], ["H", 0.6667, 0.6667, 0.3517], ["H", 0.8333, 0.0, 0.3517], ["H", 0.6667, 0.1667, 0.3517], ["H", 0.8333, 0.5, 0.3517], ["H", 0.0, 0.8333, 0.3517], ["H", 0.0, 0.3333, 0.3517], ["Si", 0.0042, 0.5043, 0.0002], ["Si", 0.1698, 0.8377, 0.0015], ["Si", 0.9994, 0.0036, 0.9976], ["Si", 0.1598, 0.3285, 0.9985], ["Si", 0.3371, 0.6727, 0.0019], ["Si", 0.3301, 0.1596, 0.0024], ["Si", 0.4961, 0.497, 0.9992], ["Si", 0.6614, 0.8324, 0.001], ["Si", 0.5021, 0.9972, 0.0022], ["Si", 0.6614, 0.33, 0.0004], ["Si", 0.8308, 0.6676, 0.9976], ["Si", 0.8308, 0.1719, 0.9987], ["C", 0.1677, 0.6701, 0.0145], ["C", 0.3353, 0.998, 0.0161], ["C", 0.1655, 0.1665, 0.0139], ["C", 0.3296, 0.4992, 0.0124], ["C", 0.4999, 0.8327, 0.0172], ["C", 0.4957, 0.3313, 0.0146], ["C", 0.6653, 0.6655, 0.0131], ["C", 0.8321, 0.0021, 0.0124], ["C", 0.6653, 0.167, 0.0147], ["C", 0.8334, 0.5014, 0.0122], ["C", 0.9986, 0.8342, 0.0122], ["C", 0.9987, 0.3353, 0.014], ["Si", 0.1668, 0.6673, 0.057], ["Si", 0.334, 0.9994, 0.0576], ["Si", 0.1661, 0.1669, 0.0564], ["Si", 0.3324, 0.4993, 0.056], ["Si", 0.5, 0.8332, 0.058], ["Si", 0.4989, 0.3329, 0.0567], ["Si", 0.6666, 0.6663, 0.0561], ["Si", 0.8333, 0.0007, 0.0557], ["Si", 0.6666, 0.1666, 0.0568], ["Si", 0.8334, 0.5004, 0.0558], ["Si", 0.9992, 0.8334, 0.0558], ["Si", 0.9995, 0.3334, 0.0563], ["C", 0.1667, 0.5, 0.0707], ["C", 0.3333, 0.8333, 0.0707], ["C", 0.1667, 1.0, 0.0707], ["C", 0.3333, 0.3333, 0.0707], ["C", 0.5, 0.6667, 0.0707], ["C", 0.5, 0.1667, 0.0707], ["C", 0.6667, 0.5, 0.0707], ["C", 0.8333, 0.8333, 0.0707], ["C", 0.6667, 1.0, 0.0707], ["C", 0.8333, 0.3333, 0.0707], ["C", 0.0, 0.6667, 0.0707], ["C", 0.0, 0.1667, 0.0707], ["Si", 0.1667, 0.5, 0.1133], ["Si", 0.3333, 0.8333, 0.1133], ["Si", 0.1667, 1.0, 0.1133], ["Si", 0.3333, 0.3333, 0.1133], ["Si", 0.5, 0.6667, 0.1133], ["Si", 0.5, 0.1667, 0.1133], ["Si", 0.6667, 0.5, 0.1133], ["Si", 0.8333, 0.8333, 0.1133], ["Si", 0.6667, 1.0, 0.1133], ["Si", 0.8333, 0.3333, 0.1133], ["Si", 0.0, 0.6667, 0.1133], ["Si", 0.0, 0.1667, 0.1133], ["C", 0.1667, 0.6667, 0.1275], ["C", 0.3333, 0.0, 0.1275], ["C", 0.1667, 0.1667, 0.1275], ["C", 0.3333, 0.5, 0.1275], ["C", 0.5, 0.8333, 0.1275], ["C", 0.5, 0.3333, 0.1275], ["C", 0.6667, 0.6667, 0.1275], ["C", 0.8333, 0.0, 0.1275], ["C", 0.6667, 0.1667, 0.1275], ["C", 0.8333, 0.5, 0.1275], ["C", 0.0, 0.8333, 0.1275], ["C", 0.0, 0.3333, 0.1275], ["Si", 0.1667, 0.6667, 0.1699], ["Si", 0.3333, 0.0, 0.1699], ["Si", 0.1667, 0.1667, 0.1699], ["Si", 0.3333, 0.5, 0.1699], ["Si", 0.5, 0.8333, 0.1699], ["Si", 0.5, 0.3333, 0.1699], ["Si", 0.6667, 0.6667, 0.1699], ["Si", 0.8333, 0.0, 0.1699], ["Si", 0.6667, 0.1667, 0.1699], ["Si", 0.8333, 0.5, 0.1699], ["Si", 0.0, 0.8333, 0.1699], ["Si", 0.0, 0.3333, 0.1699], ["C", 1.0, 0.5, 0.184], ["C", 0.1667, 0.8333, 0.184], ["C", 0.0, 0.0, 0.184], ["C", 0.1667, 0.3333, 0.184], ["C", 0.3333, 0.6667, 0.184], ["C", 0.3333, 0.1667, 0.184], ["C", 0.5, 0.5, 0.184], ["C", 0.6667, 0.8333, 0.184], ["C", 0.5, 1.0, 0.184], ["C", 0.6667, 0.3333, 0.184], ["C", 0.8333, 0.6667, 0.184], ["C", 0.8333, 0.1667, 0.184], ["Si", 1.0, 0.5, 0.2266], ["Si", 0.1667, 0.8333, 0.2266], ["Si", 0.0, 0.0, 0.2266], ["Si", 0.1667, 0.3333, 0.2266], ["Si", 0.3333, 0.6667, 0.2266], ["Si", 0.3333, 0.1667, 0.2266], ["Si", 0.5, 0.5, 0.2266], ["Si", 0.6667, 0.8333, 0.2266], ["Si", 0.5, 1.0, 0.2266], ["Si", 0.6667, 0.3333, 0.2266], ["Si", 0.8333, 0.6667, 0.2266], ["Si", 0.8333, 0.1667, 0.2266], ["C", 0.1667, 0.6667, 0.2408], ["C", 0.3333, 0.0, 0.2408], ["C", 0.1667, 0.1667, 0.2408], ["C", 0.3333, 0.5, 0.2408], ["C", 0.5, 0.8333, 0.2408], ["C", 0.5, 0.3333, 0.2408], ["C", 0.6667, 0.6667, 0.2408], ["C", 0.8333, 0.0, 0.2408], ["C", 0.6667, 0.1667, 0.2408], ["C", 0.8333, 0.5, 0.2408], ["C", 0.0, 0.8333, 0.2408], ["C", 0.0, 0.3333, 0.2408], ["H", 0.1667, 0.6667, 0.2648], ["H", 0.3333, 0.0, 0.2648], ["H", 0.1667, 0.1667, 0.2648], ["H", 0.3333, 0.5, 0.2648], ["H", 0.5, 0.8333, 0.2648], ["H", 0.5, 0.3333, 0.2648], ["H", 0.6667, 0.6667, 0.2648], ["H", 0.8333, 0.0, 0.2648], ["H", 0.6667, 0.1667, 0.2648], ["H", 0.8333, 0.5, 0.2648], ["H", 0.0, 0.8333, 0.2648], ["H", 0.0, 0.3333, 0.2648], ["O", 0.069, 0.703, 0.861], ["O", 0.9738, 0.9589, 0.6533], ["O", 0.6398, 0.3199, 0.9646], ["O", 0.6229, 0.824, 0.9653], ["B", 0.696, 0.0912, 0.8033], ["Al", 0.7066, 0.3321, 0.9013], ["Al", 0.546, 0.9756, 0.8926], ["Al", 0.6623, 0.6765, 0.7078], ["O", 0.1839, 0.4512, 0.872], ["N", 0.4111, 0.7958, 0.7367], ["N", 0.1851, 0.0374, 0.7578], ["Al", 0.8391, 0.9012, 0.8137], ["B", 0.0853, 0.1903, 0.7251], ["N", 0.6249, 0.8787, 0.7014], ["O", 0.8472, 0.7523, 0.8296], ["B", 0.273, 0.5169, 0.8978], ["B", 0.0403, 0.01, 0.7603], ["Al", 0.2661, 0.4835, 0.8349], ["O", 0.9018, 0.2892, 0.8473], ["N", 0.2928, 0.0157, 0.9183], ["O", 0.0057, 0.2349, 0.9101], ["O", 0.6969, 0.1813, 0.6963], ["O", 0.1928, 0.8834, 0.6531], ["B", 0.8027, 0.2698, 0.7158], ["O", 0.2548, 0.224, 0.9168], ["B", 0.8887, 0.8226, 0.667], ["O", 0.4145, 0.5319, 0.7683], ["O", 0.5092, 0.9744, 0.9657], ["N", 0.9694, 0.4198, 0.7664], ["O", 0.1919, 0.5478, 0.7351], ["Al", 0.2467, 0.7764, 0.8431], ["O", 0.9051, 0.4063, 0.9076], ["O", 0.1147, 0.6225, 0.8177], ["O", 0.4872, 0.2736, 0.7484], ["N", 0.3744, 0.9419, 0.8706], ["O", 0.8151, 0.0725, 0.8032], ["B", 0.4913, 0.2549, 0.669], ["N", 0.8427, 0.1921, 0.654], ["N", 0.4552, 0.4887, 0.6559], ["B", 0.2649, 0.6969, 0.7457], ["O", 0.6563, 0.8209, 0.6512], ["O", 0.9443, 0.9344, 0.7818], ["Al", 0.5404, 0.8316, 0.8344], ["O", 0.3587, 0.6867, 0.836], ["N", 0.4644, 0.2902, 0.6979], ["O", 0.7131, 0.7636, 0.7452], ["O", 0.9357, 0.6763, 0.7652], ["B", 0.5106, 0.848, 0.9543], ["O", 0.2507, 0.007, 0.6997], ["N", 0.0046, 0.9841, 0.8996], ["N", 0.867, 0.5358, 0.8229], ["N", 0.3399, 0.1611, 0.6545], ["B", 0.2883, 0.9047, 0.8994], ["O", 0.6279, 0.7681, 0.8113], ["B", 0.008, 0.6184, 0.8373], ["O", 0.3598, 0.6614, 0.6538], ["Al", 0.5273, 0.5775, 0.7991], ["O", 0.4936, 0.4838, 0.9627], ["N", 0.4603, 0.2335, 0.8141], ["N", 0.4461, 0.618, 0.7025], ["O", 0.1949, 0.7375, 0.7651], ["O", 0.1555, 0.3219, 0.6553], ["Al", 0.7621, 0.9428, 0.7348], ["O", 0.3179, 0.1198, 0.9661], ["B", 0.7064, 0.1345, 0.6682], ["O", 0.826, 0.6731, 0.9602], ["B", 0.0332, 0.4365, 0.7375], ["Al", 0.1979, 0.666, 0.9413], ["Al", 0.769, 0.3408, 0.8333], ["O", 0.4927, 0.2709, 0.9116], ["Al", 0.3143, 0.1468, 0.7273], ["O", 0.1363, 0.3486, 0.8132], ["O", 0.6182, 0.3056, 0.6532], ["O", 0.2283, 0.7674, 0.9095], ["Al", 0.1007, 0.0772, 0.8659], ["B", 0.3815, 0.2878, 0.8307], ["N", 0.6648, 0.1405, 0.9127], ["B", 0.8002, 0.6233, 0.8171], ["B", 0.8197, 0.3126, 0.7689], ["N", 0.9595, 0.3498, 0.7116], ["N", 0.9712, 0.0735, 0.7367], ["O", 0.1263, 0.3059, 0.9622], ["B", 0.2661, 0.9922, 0.9498], ["O", 0.5741, 0.9994, 0.819], ["O", 0.8364, 0.8094, 0.6947], ["N", 0.2239, 0.2921, 0.7167], ["Al", 0.0077, 0.3589, 0.94], ["Al", 0.5338, 0.206, 0.7807], ["O", 0.041, 0.5239, 0.9629], ["N", 0.2807, 0.1818, 0.8524], ["B", 0.5029, 0.9364, 0.7528], ["Al", 0.3709, 0.0755, 0.8406], ["Al", 0.3133, 0.3156, 0.676], ["O", 0.0228, 0.5001, 0.6534], ["O", 0.6636, 0.3083, 0.8638], ["Al", 0.2431, 0.9237, 0.777], ["O", 0.6861, 0.5651, 0.7943], ["Al", 0.7649, 0.6343, 0.7568], ["Al", 0.9739, 0.2059, 0.8227], ["O", 0.5134, 0.8433, 0.9221], ["O", 0.1948, 0.8531, 0.9635], ["B", 0.4872, 0.7681, 0.7131], ["N", 0.66, 0.5168, 0.7252], ["B", 0.6155, 0.8991, 0.6693], ["N", 0.7219, 0.24, 0.795], ["N", 0.5768, 0.0029, 0.6555], ["Al", 0.077, 0.14, 0.9313], ["O", 0.2625, 0.9155, 0.8166], ["O", 0.0085, 0.0144, 0.9615], ["O", 0.7407, 0.2678, 0.743], ["B", 0.2562, 0.0092, 0.67], ["Al", 0.9885, 0.3437, 0.8826], ["B", 0.8804, 0.8688, 0.9054], ["O", 0.3544, 0.7114, 0.9648], ["Al", 0.3317, 0.4865, 0.7342], ["Al", 0.5777, 0.7402, 0.9018], ["O", 0.969, 0.051, 0.8395], ["Al", 0.0034, 0.3468, 0.6709], ["O", 0.413, 0.4427, 0.828], ["O", 0.1933, 0.513, 0.9224], ["B", 0.5557, 0.3729, 0.7234], ["B", 0.4219, 0.5919, 0.6691], ["B", 0.3465, 0.1735, 0.9131], ["N", 0.7526, 0.7492, 0.913], ["B", 0.7681, 0.6419, 0.9317], ["Al", 0.0148, 0.5941, 0.7837], ["O", 0.6453, 0.9878, 0.7564], ["O", 0.4175, 0.5785, 0.8952], ["O", 0.7114, 0.5045, 0.92], ["O", 0.6099, 0.8698, 0.8714], ["O", 0.4373, 0.0114, 0.7653], ["N", 0.834, 0.2023, 0.9604], ["Al", 0.5531, 0.3871, 0.9424], ["O", 0.8503, 0.694, 0.6519], ["B", 0.7313, 0.154, 0.9387]]}, "definitions": "The barrier for holes is the channel's valence edge less the insulator's, and that for electrons is the insulator's conduction edge less the channel's. By our own rule, the glass's valence edge passes over one filled level for every 20 anions, which in oxides usually puts it 0.2 to 0.7 eV under the highest, and with nitrogen can put it further. Its conduction edge passes over up to as many empty levels that are spread over fewer than ten atoms.", "run_times": ["r²SCAN and HSE06 on the channel's crystal (8 atoms): 8 s on 16 vCPUs (Intel Xeon).", "melt, quench and vibrations of the glass with PET-MAD, 6 runs (134 atoms): 3,518 to 6,356 s each on 4 vCPUs (AMD EPYC).", "r²SCAN relaxation of the glass in the DFT code, 6 runs (134 atoms): 129 to 418 s each on 16 vCPUs (AMD EPYC, Intel Xeon).", "levels of the glass in the DFT code, once with HSE06 and twice with dielectric-dependent PBE0, 6 runs (134 atoms): 173 to 423 s each on 16 vCPUs (AMD EPYC, Intel Xeon).", "melt and quench of the insulator on the channel with PET-MAD, 10 runs (303 atoms): 1,075 to 1,946 s each on 16 vCPUs (AMD EPYC, Intel Xeon).", "r²SCAN relaxation of the stack in the DFT code, 10 runs (399 atoms): 224 to 490 s each on 16 vCPUs (Intel Xeon)."]}